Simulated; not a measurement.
{"material": "amorphous La₅₆Hf₄₄ oxynitride with 13% N", "nominal_atomic_percent": {"Hf": 16.83, "La": 21.41, "N": 8.03, "O": 53.73}, "how_its_cells_were_made": "The learned potential PET-MAD-S 1.6 cooled 6 melts of about 101 atoms (starting temperature 4400 to 4500 K) at 97 to 99 K/ps, with its pressure corrected to DFT's, to 45% of their starting temperature, and then to 300 K in a few ps. VASP, in r²SCAN+rVV10 without spin, then relaxed each glass's atoms and volume at 0 K. Springs kept the hot anions from pairing. So fast a quench leaves more disorder than a real glass has, and the composition may really crystallise or unmix.", "cell": "Number 5 of 6. One cell's values scatter about the glass's.", "atoms_in_the_cell": {"Hf": 17, "La": 22, "N": 8, "O": 55}, "structure": {"method": "A learned potential's quench, last relaxed in r²SCAN+rVV10 by our DFT code.", "cubic_cell_side_angstrom": 11.602, "positions_angstrom": {"Hf": [[1.75, 10.66, 9.02], [8.88, 3.43, 5.0], [8.31, 7.28, 11.02], [10.99, 5.32, 10.88], [10.79, 0.7, 4.82], [7.51, 0.62, 11.55], [6.7, 2.73, 1.74], [2.05, 4.95, 1.32], [2.01, 1.87, 2.36], [11.01, 7.43, 1.77], [3.08, 4.91, 7.2], [5.04, 0.17, 3.46], [11.29, 4.68, 7.75], [7.77, 10.2, 9.24], [5.91, 3.6, 7.15], [0.88, 2.28, 10.58], [10.2, 7.33, 4.82]], "La": [[7.84, 4.14, 9.82], [4.26, 10.29, 0.4], [10.0, 7.93, 8.31], [8.1, 5.72, 2.53], [5.41, 7.22, 8.9], [4.48, 10.12, 6.62], [1.34, 8.2, 6.64], [1.55, 9.95, 3.29], [8.08, 9.9, 2.46], [5.2, 6.92, 1.13], [0.77, 4.59, 4.47], [10.09, 1.31, 8.02], [7.1, 6.34, 5.93], [8.1, 10.57, 5.88], [5.06, 1.06, 9.12], [2.17, 7.49, 10.27], [2.31, 1.66, 6.36], [10.89, 10.68, 11.31], [3.95, 3.81, 10.58], [4.6, 4.07, 3.77], [4.03, 7.38, 4.41], [10.17, 2.34, 1.76]], "N": [[9.69, 6.31, 0.67], [4.02, 3.1, 7.86], [9.17, 5.48, 4.64], [8.25, 3.28, 2.91], [1.3, 3.98, 6.75], [0.19, 0.51, 6.52], [6.52, 5.22, 8.09], [9.4, 5.91, 9.63]], "O": [[2.54, 2.78, 4.14], [6.37, 0.05, 1.64], [6.08, 6.45, 3.69], [3.37, 5.93, 8.88], [6.88, 2.35, 8.39], [5.58, 2.03, 3.28], [5.81, 2.06, 11.21], [2.85, 9.26, 5.12], [10.61, 3.47, 11.44], [8.18, 2.47, 0.32], [0.68, 1.3, 0.76], [2.2, 10.17, 10.84], [11.36, 3.13, 9.05], [4.44, 8.26, 10.89], [1.54, 4.17, 10.99], [0.75, 0.55, 3.44], [0.11, 6.55, 3.36], [9.4, 7.93, 3.0], [6.67, 6.04, 10.87], [9.72, 3.72, 6.96], [8.78, 8.14, 6.01], [6.92, 3.74, 5.42], [0.29, 0.46, 9.63], [9.56, 10.85, 4.07], [6.27, 10.89, 10.54], [2.8, 1.82, 10.27], [4.63, 4.99, 5.89], [0.75, 3.64, 2.24], [11.11, 6.5, 6.54], [8.77, 0.26, 10.01], [2.39, 6.37, 5.82], [3.46, 5.81, 0.11], [7.55, 8.18, 9.1], [10.72, 2.68, 4.27], [6.46, 10.82, 7.81], [6.34, 10.4, 4.22], [9.31, 9.08, 10.64], [7.3, 8.09, 1.04], [3.18, 0.07, 7.98], [3.92, 8.86, 2.22], [3.32, 0.18, 2.31], [0.08, 9.28, 1.45], [0.36, 9.17, 8.9], [9.23, 10.3, 7.89], [9.12, 11.55, 1.08], [2.96, 9.04, 8.26], [0.78, 6.48, 0.51], [2.99, 5.67, 2.95], [5.37, 7.91, 6.45], [4.15, 0.4, 5.2], [0.41, 6.13, 9.18], [0.06, 8.84, 4.86], [5.96, 4.51, 1.65], [3.24, 3.23, 1.41], [9.02, 1.25, 5.84]]}}, "density": {"method": "The volume that VASP's r²SCAN+rVV10 gave after the learned potential's quench.", "known_error": "It was 4% from the measured density (root mean square) in 45 oxide glasses and dense films.", "g_per_cm3": 7.53}, "thermal_conductivity": {"method": "Calculated by the harmonic theory of Allen and Feldman, in r²SCAN+rVV10 without spin, by our plane-wave PAW DFT code. That relaxed the cell's atoms again at its volume, to 0.003 eV/Å, and found its force constants by perturbation theory, at 500 eV and Γ. They were interpolated to 4×4×4 wavevectors, with the long-ranged forces of the Born charges. A mode's diffusivity sums its couplings to the others by the heat flux, and we gave that sum's delta function a Gaussian's standard deviation of 0.88 meV, which is four spacings of the lower half of the modes. The modes have Bose–Einstein statistics, and the structure is frozen at every temperature. Anharmonicity, the long free paths of sound waves, any electrons' heat and a film's interfaces are left out.", "known_error": "It usually reads low, and it failed its check on films. For about 55 bulk oxide glasses at room temperature, it gave a median 0.8 of the measured value, and 0.65 to 1.1 for eight in ten. About a quarter of those were measured as diffusivities, which we multiplied by our own heat capacities. For 19 oxide and nitride films the median was 0.8 too, but that range was 0.5 to 1.6, and it predicted the changes between one laboratory's films no better than assuming none. In–Zn and In–Ga–Zn oxides read 0.45 to 0.75, and no oxide of Hf or Zr could be checked. Other temperatures are nearly unchecked, and the cold values can be much lower still, as Si₃N₄'s was at 100 K.", "at_300_k_w_per_m_k": 0.738, "along_x_y_and_z_at_300_k_w_per_m_k": [0.728, 0.691, 0.795], "by_temperature_w_per_m_k": {"100 K": 0.414, "150 K": 0.546, "200 K": 0.637, "250 K": 0.697, "300 K": 0.738, "400 K": 0.787, "500 K": 0.813, "600 K": 0.828}}, "dielectric_response": {"method": "Perturbation theory in r²SCAN+rVV10 by our DFT code, on a shifted 2×2×2 mesh, with the ions' part from the harmonic modes at Γ. One soft mode can dominate that part in a cell.", "known_error": "These weren't themselves checked against measurements. In 356 oxide cells both constants were a median 2% above those of a method in VASP, whose static constant erred by about 25% against measured oxides. That one was 1.6 to 1.8 times too high for five of nine films with much La or Zr, and only 0.4 to 0.6 of the four highest measured constants, those of Nb₂O₅, SrTa₂O₆, LaLuO₃ and a bismuth borate.", "electronic_dielectric_constant": 4.59, "static_dielectric_constant": 23.2, "mean_born_charges_e": {"Hf": 4.56, "La": 4.13, "N": -3.1, "O": -2.61}}, "run_times": ["r²SCAN+rVV10 relaxation, perturbation theory with a field and Allen–Feldman sums in our DFT code (102 atoms): 971 s on 16 vCPUs (AMD EPYC)."]}